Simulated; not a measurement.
{"formula": "La4IrSe3", "space_group": "Cmmm", "property": "Bader charges", "method": {"name": "r²SCAN+rVV10, with Bader's analysis of the density", "program": "our DFT code", "known_error": "In our tests on over 100 crystals, our DFT code's and VASP's mean charges of an element differed by 0.01 e in the median, and by about 0.3 e at most, in perchlorates, where our DFT code's match a calculation with all the electrons."}, "notes": ["Sites are numbered by element in the order of the structure's list, and are given only where an element's atoms differ by 0.05 e or more.", "A Bader charge is not an oxidation state: in a salt it's usually smaller, and in an alloy it also counts how the atoms share the space.", "Our own script averages the atoms' charges, and gives any maximum of the density on a bond between two like atoms of a non-metal or metalloid to those atoms.", "Electrons between the atoms, as in an electride, count as an atom's unless the density has a maximum there.", "The values leave out spin–orbit coupling."], "values": {"mean_charges_e": {"La": 1.57, "Ir": -2.06, "Se": -1.41}, "charges_of_unlike_sites_e": {"La1": 1.62, "La2": 1.52}, "mean_basin_volumes_Å3": {"La": 22.9, "Ir": 34.5, "Se": 33.4}}, "structure": {"cell": {"a": 8.853, "b": 12.038, "c": 4.243}, "sites": [["La", "4g", 0.2615, 0, 0], ["La", "4j", 0, 0.2684, 0.5], ["Ir", "2c", 0.5, 0, 0.5], ["Se", "2d", 0, 0, 0.5], ["Se", "4e", 0.25, 0.25, 0]], "relaxed_in": "r²SCAN+rVV10", "starting_structure": "a calculated one from the Alexandria database"}, "ground_state": {"method": "r²SCAN+rVV10", "program": "our DFT code", "energy_above_hull_meV_per_atom": 21, "magnetic_order": "none"}, "run_times": {"this_property": ["Our DFT code, r²SCAN+rVV10 single point with Bader charges (8 atoms, 384 k-points): 39 s on 4 vCPUs (AMD EPYC)."]}}